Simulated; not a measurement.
{"formula": "Cu2HgGeSeS3", "space_group": "Cm", "property": "point defect", "of": {"defect": "La on Hg's site"}, "method": {"name": "DD-RSH-CAM supercell at one k-point, with the atoms held where r²SCAN left them after a search in PBEsol, and corrected for its size", "program": "VASP 6.6.1, with our DFT code for the band gap and the permittivities, and pydefect 0.10.1 for the correction", "known_error": "Seventeen donors' levels were 0.19 eV from measured ones on average, but the six deeper than 0.1 eV were 0.4 off and the worst 1.7."}, "notes": ["Charges from +1 to −1 were calculated, in a supercell of 48 atoms whose images lie 10.3 Å apart. There, at one mean-value k-point, away from Γ, VASP relaxed nine defect structures with PBEsol, and then, with r²SCAN, the best at each charge that the defect held. A relaxation stops, often at its first step in the second functional, once it is predicted to gain under 4 meV more in the first or 8 meV in the second, and that gain is counted. One that runs out of steps may have up to 50 meV left. The size correction (after Kumagai and Oba) uses a static permittivity of 12.9 to 16.3 by axis, from our DFT code's perturbation theory with r²SCAN. That functional gives this crystal a direct gap of only 0.24 eV, so the permittivity is a rough one, from a coarse k-mesh that avoids the points of high symmetry.", "Where La has a partly filled d or f shell, its levels are less sure, since its structures and spins come from semilocal functionals, and a hybrid too can misplace such a shell.", "A shallow level's depth isn't the hybrid's own, since the model takes its mass and permittivity from the study in r²SCAN.", "The remaining notes are on the crystal's structure and ground state.", "r²SCAN puts Cu's and Ag's filled d levels too high, so such a compound's gap is typically 0.6 to 1.1 eV too narrow, and can close."], "caution": "Some of these results are doubtful; see the notes after them.", "values": {"host_band_gap_eV": 1.26, "stable_charges": [1, 0], "transition_levels": [{"charges": "+1/0", "above_valence_band_eV": 1.26, "below_conduction_band_eV": 0.0, "kind": "shallow donor"}]}, "structure": {"cell": {"a": 7.894, "b": 7.877, "c": 6.596, "beta": 126.21}, "sites": [["Cu", "4b", 0, 0.2351, 0], ["Hg", "2a", 0.4911, 0, 0.4839], ["Ge", "2a", 0.9815, 0, 0.4806], ["Se", "2a", 0.3548, 0, 0.7649], ["S", "2a", 0.8938, 0, 0.7505], ["S", "4b", 0.3546, 0.2751, 0.2156]], "relaxed_in": "r²SCAN", "starting_structure": "a calculated one from the Open Quantum Materials Database"}, "ground_state": {"method": "r²SCAN", "program": "our DFT code", "energy_above_hull_meV_per_atom": 24, "magnetic_order": "none"}, "notes_on_the_results": {"notes": ["Those differ slightly, which adds to the error of any difference between the runs, and can by itself fail a check.", "VASP then ran DD-RSH-CAM on three of the defect's structures and on the perfect cell, with the atoms held. Those are the states that were stable in r²SCAN or might become so, with any other spin that lay lowest in PBEsol but that neither of the two could hold, and the hybrid hasn't tested any other charge. The valence-band top is the perfect cell's highest level, moved by r²SCAN's step from its k-point to the true top, and the gap of 1.3 eV is DD-RSH-CAM's by our DFT code. These values leave out spin–orbit coupling, which hardly changes the ground state's gap. DD-RSH-CAM's share of exact exchange falls from 100% at short range to 8% at long range, which is the inverse of the crystal's electronic permittivity, and is half way between at 0.4 Å. In our tests DD-RSH-CAM gives Cu₂O its measured gap, but makes those of CuCl, CuBr and CuI 0.5 to 0.8 eV too wide.", "As the Fermi level rises through the gap, the defect's charge goes from +1 to 0. (+1/0) is shallow: no deeper state of its electron was found, and a hydrogen-like model with a calculated band mass of 0.11 free-electron masses binds it by under 0.01 eV. No negative state was found to be stable in the gap.", "Counting from the valence-band top, the study from r²SCAN's energies, in HSE06's gap of 0.9 eV, has (+1/0) shallow, under 0.01 eV from the conduction-band bottom by a hydrogen-like model.", "At a charge of +1, it has 3 S at 2.73 to 2.83 Å, 2 Se at 3.03 to 3.39 Å and 2 Cu at 3.31 Å, where Hg had 3 S at 2.57 to 2.60 Å and 1 Se at 2.64 Å, and lies 0.8 Å off the site.", "In DD-RSH-CAM some of the charge is in a band at a charge of 0, so that state is left out.", "These further numbers aren't settled. A state at a charge of 0 isn't counted, since some of the charge is in a band. If it is counted, then by DD-RSH-CAM's own states, at +1, 0 and −1, (+1/0) lies 0.87 eV inside the conduction band. The energy of so spread an electron depends on the cell. At its one k-point, the perfect crystal's lowest empty level lies 0.95 eV above the conduction-band bottom, and the electron gains up to 0.16 eV by exchange with itself.", "With so narrow a gap in r²SCAN the bands are far from parabolic, so the band mass is rough, and so is a shallow level's depth. Only the nearest neighbours are listed, so longer bonds may be left out."]}, "run_times": {"this_property": ["Our DFT code, r²SCAN DFPT permittivity and Born charges with their ground state (8 atoms, 245 k-points, 11×11×11 k-mesh for the density and further k-points of its own for the field's response): 2.0 min on 16 vCPUs (AMD EPYC).", "Our DFT code, RPA@r²SCAN dielectric matrix at one q-point with its ground state (8 atoms, 4 k-points, 690 empty bands, 150 eV screening cutoff): 17 s on 16 vCPUs (AMD EPYC).", "Our DFT code, DD-RSH-CAM single point (8 atoms, 100 k-points): 81 s on 16 vCPUs (AMD EPYC).", "Our DFT code, DD-RSH-CAM's screened stand-in single point with band energies (8 atoms, 100 k-points, bands at 3 k-points): 2.0 min on 16 vCPUs (AMD EPYC).", "Our DFT code, r²SCAN single point (8 atoms, 60 k-points): 10 s on 4 vCPUs (AMD EPYC).", "Our DFT code, HSE06 single point with band energies, 2 runs (8 atoms, 100 k-points): 84 s (bands at 3 k-points) and 1.8 min (bands at 5 k-points) on 16 vCPUs (AMD EPYC).", "Our DFT code, HSE06 single point (8 atoms, 100 k-points): 56 s on 16 vCPUs (AMD EPYC).", "Our DFT code, r²SCAN single point with band energies (8 atoms, 128 k-points, bands at 4 k-points): 15 s on 4 vCPUs (AMD EPYC).", "Our DFT code, r²SCAN DFPT permittivity and Born charges with their ground state (8 atoms, 60 k-points): 2.8 min on 16 vCPUs (AMD EPYC).", "Our DFT code, r²SCAN DFPT Γ-point phonons with their ground state (8 atoms, 60 k-points): 13 min on 16 vCPUs (AMD EPYC).", "pydefect, finite-size charge corrections, 10 runs: 2 to 3 s each on 4 vCPUs, summing to 24 s.", "Its runs, timed or not, include those on the perfect crystal, and the semilocal search for the defect's structures."]}}